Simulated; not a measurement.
{"formula": "Tl2In3GaI6", "space_group": "C2/m", "property": "relaxed structure and formation energy", "method": {"name": "r²SCAN+rVV10", "program": "our DFT code"}, "notes": ["A learned potential took the relaxation's first steps, and DFT finished it. No distortion of lower symmetry was looked for, except any that an order of spins or orbitals brings, so the crystal may be unstable against one.", "The values with spin–orbit coupling rest on a further run, with no atom moved. All the others leave it out. In our tests on six compounds, our DFT code and VASP differed by 0.01 eV per atom on average in the coupling's effect on the formation energy.", "The hull is built from a list of measured and predicted phases of these elements, in the same method. Most of those were relaxed by a learned potential and then loosely by DFT, which in a few left the potential's cell as it was.", "Without spin–orbit coupling, which lowers free atoms of Tl, Pb, Bi and Po, the cohesive energy is too high.", "A label such as In1 counts that element's sites, in the structure's order.", "The formation energy is relative to hcp Tl, fcc In, α-Ga and solid I₂.", "Our list of phases has no other structure of this formula, so none was compared.", "Without spin–orbit coupling, the gap in r²SCAN+rVV10 of a halide of Tl or Pb is typically about 10% too narrow.", "With spin–orbit coupling a gap in r²SCAN+rVV10 is usually too narrow, so it needn't be nearer the real one than the gap without."], "structure": {"cell": {"a": 21.099, "b": 4.831, "c": 9.704, "beta": 103.31}, "sites": [["Tl", "4i", 0.3359, 0, 0.1643], ["In", "2a", 0, 0, 0], ["In", "4i", 0.3305, 0, 0.6585], ["Ga", "2c", 0, 0, 0.5], ["I", "4i", 0.1586, 0, 0.5824], ["I", "4i", 0.1662, 0, 0.0912], ["I", "4i", 0.4958, 0, 0.7369]], "relaxed_in": "r²SCAN+rVV10", "before_relaxation": {"source": "a calculated one from the Alexandria database", "space_group": "C2/m", "cell": {"a": 21.517, "b": 4.931, "c": 9.892, "beta": 103.14}, "sites": [["Tl", "4i", 0.3351, 0, 0.1702], ["In", "2a", 0, 0, 0], ["In", "4i", 0.3326, 0, 0.6652], ["Ga", "2c", 0, 0, 0.5], ["I", "4i", 0.1598, 0, 0.5761], ["I", "4i", 0.1653, 0, 0.0843], ["I", "4i", 0.4974, 0, 0.7375]]}}, "values": {"formation_energy_eV_per_atom": -0.505, "energy_above_hull_meV_per_atom": 71, "cohesive_energy_eV_per_atom": 2.54, "band_gap_eV": 1.58, "gap_is_direct": true, "least_direct_gap_eV": 1.58, "density_g_per_cm3": 5.47, "volume_Å3_per_atom": 40.11, "magnetic_order": "none", "formation_energy_with_spin_orbit_eV_per_atom": -0.468, "band_gap_with_spin_orbit_eV": 1.43, "least_direct_gap_with_spin_orbit_eV": 1.43, "dimensions_of_bonding": 3, "is_polar": false, "nearest_neighbours_Å": {"Ga–I": 3.26, "In–I": 3.39, "Tl–I": 3.43}, "neighbours": {"Tl": "6 I at 3.43 to 3.49 Å [TlI₆ octahedron]", "In1": "6 I (2 at 3.41 and 4 at 3.50 Å) [InI₆ octahedron]", "In2": "6 I (1 at 3.39, 4 at 3.41 and 1 at 3.53 Å) [InI₆ octahedron, angles 86 to 95°]", "Ga": "6 I (2 at 3.26 and 4 at 3.35 Å) [GaI₆ octahedron]", "I1": "1 Ga at 3.26 Å, 3 In (2 at 3.41 and 1 at 3.53 Å) and 2 Tl at 3.43 Å", "I2": "3 In at 3.41 Å and 3 Tl (2 at 3.45 and 1 at 3.49 Å)", "I3": "2 Ga at 3.35 Å, 3 In (1 at 3.39 and 2 at 3.50 Å) and 1 Tl at 3.46 Å"}, "lowest_mixture_of_other_formulas": [{"formula": "InI", "space_group": "Cmcm", "share_of_atoms": 0.5, "formation_energy_eV_per_atom": -0.522, "structure_is_from": "the Materials Project"}, {"formula": "TlI", "space_group": "Cmcm", "share_of_atoms": 0.25, "formation_energy_eV_per_atom": -0.724, "structure_is_from": "the Materials Project"}, {"formula": "TlGaI3", "space_group": "P2_1/c", "share_of_atoms": 0.208, "formation_energy_eV_per_atom": -0.645, "structure_is_from": "Alexandria"}, {"formula": "Ga", "share_of_atoms": 0.042}], "energy_above_that_mixture_meV_per_atom": 71}, "notes_on_the_results": {"notes": ["Through its 6 I, Tl shares edges with 4 Tl, 6 In and 2 Ga, and corners with 6 In. Through its 6 I, In1 shares edges with 4 Tl, 6 In and 2 Ga, and corners with 2 Tl and 4 Ga. Through its 6 I, In2 shares edges with 4 Tl, 6 In and 2 Ga, and corners with 5 Tl and 1 Ga. Through its 6 I, Ga shares edges with 4 Tl, 6 In and 2 Ga, and corners with 6 In.", "No moments survive from a start with parallel spins.", "The band gap is direct, at the zone-boundary point k = (0.5, 0.5, 0). The valence bands are as high at Γ, to within 0.01 eV. Here k is in the reciprocal axes of the conventional cell."], "on_the_method": {"known_error": "On compounds with a large volume per atom in our tests, it missed measured formation enthalpies by 0.06 eV per atom and volumes by 1.7% on average. Its competing phases and elements may have used any of our builds. Put on one zero, their energies agreed within 0.13 meV per atom in nine of ten, but about one magnetic run in fifty ended in another state."}}, "run_times": {"relaxation_and_ground_state": ["The learned potential PET-MAD, first guess at the structure, which DFT may not use (12 atoms): 8 s on 4 vCPUs (AMD EPYC).", "Our DFT code, r²SCAN+rVV10 single point, 2 runs (12 atoms): 18 s (15 k-points) and 23 s (25 k-points, spin-polarised) on 4 vCPUs (Intel Xeon).", "Our DFT code, r²SCAN+rVV10 relaxation, 2 runs (12 atoms): 14 s (96 k-points, 2 steps) and 25 s (25 k-points, 9 steps) on 16 vCPUs (Intel Xeon).", "Our DFT code, r²SCAN+rVV10 single point with band energies, 2 runs (12 atoms, 24 k-points): 8 s (bands at 34 k-points) and 16 s (bands at 74 k-points) on 16 vCPUs.", "Our DFT code, r²SCAN+rVV10+SOC single point with band energies, 2 runs (12 atoms, 15 k-points): 10 s (bands at 8 k-points) and 13 s (with a search for the band edges over many further k-points) on 16 vCPUs (AMD EPYC).", "Together these used 26 vCPU-minutes."]}}